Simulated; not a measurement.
{"series": "Core levels after adsorption of acetone on Si(100)", "what_changes": "how the surface is ended", "about": "These values are gathered from the members' own records, and the series may have further members that aren't given here. A pair of members is compared in the methods that have both. The methods disagree on it if two put it in opposite orders, each by more than any stated margin, and it's otherwise too close to tell if one is within that margin. Signs are counted likewise. A percentage is null where the mean size is within the margin. Agreement between methods doesn't show that they're right.", "quantities": [{"quantity": "O 1s binding energy from the clean face's vacuum level, in eV", "methods_and_checks": ["Plane-wave PAW DFT in VASP 6.6.1, as the difference of total energies with and without a core hole, corrected on a surface for the hole's periodic images. Each functional takes the same structure, which r²SCAN+rVV10 in our DFT code relaxed, mostly from a learned potential's proposal. Each element's binding energies are tied to one measured line, so the functionals' agreement on their size shows little, and it's their changes between members that test them. The runs have a frozen core, and on our test molecules r²SCAN's 2p shifts of Al, Si, P and S were on average 6 to 7% larger than all-electron PySCF's, by up to 0.6 eV, and some metals' were off by as large a share or more. A small shift whose initial- and final-state parts nearly cancel can be off by a larger one. A member with unlike atoms of an element gives the sort that its note names. Unless the quantity names an element, that atom can be of another element from one member to the next, as the one that binds comes first. Outside metals each face has its own zero, its vacuum level, so a change of binding energy between faces includes that of their potentials, and spectra wouldn't show it as it stands. Members can differ in their site and coverage, and their own records have the known errors."], "members": [{"member": "bare Si(100), with buckled dimers (p(2×2))", "note": "1s of O in acetone, bonded to C, and to Si of the surface", "r²SCAN": 535.93, "HSE06": 535.85, "PBEsol": 536.02}, {"member": "Si(100)-(2×1), with one OH and one H on each dimer, and every OH on the same side of the row", "note": "1s of O in acetone (which has no bond to the surface), bonded to C; its own record has a doubt. Its energy was slow to settle, probably as electrons drifted into a level that the hole pulls down, so every functional's value may include some or all of that transfer.", "HSE06": 537.33, "PBEsol": 537.18}]}, {"quantity": "shift from free acetone's O bonded to C, in eV", "methods_and_checks": ["Plane-wave PAW DFT in VASP 6.6.1, as the difference of total energies with and without a core hole, corrected on a surface for the hole's periodic images. Each functional takes the same structure, which r²SCAN+rVV10 in our DFT code relaxed, mostly from a learned potential's proposal. Each element's binding energies are tied to one measured line, so the functionals' agreement on their size shows little, and it's their changes between members that test them. The runs have a frozen core, and on our test molecules r²SCAN's 2p shifts of Al, Si, P and S were on average 6 to 7% larger than all-electron PySCF's, by up to 0.6 eV, and some metals' were off by as large a share or more. A small shift whose initial- and final-state parts nearly cancel can be off by a larger one. A member with unlike atoms of an element gives the sort that its note names. Unless the quantity names an element, that atom can be of another element from one member to the next, as the one that binds comes first. Outside metals each face has its own zero, its vacuum level, so a change of binding energy between faces includes that of their potentials, and spectra wouldn't show it as it stands. Members can differ in their site and coverage, and their own records have the known errors."], "members": [{"member": "bare Si(100), with buckled dimers (p(2×2))", "note": "1s of O in acetone, bonded to C, and to Si of the surface; counted from free acetone's O bonded to C", "r²SCAN": -1.85, "HSE06": -1.94, "PBEsol": -1.86}, {"member": "Si(100)-(2×1), with one OH and one H on each dimer, and every OH on the same side of the row", "note": "1s of O in acetone (which has no bond to the surface), bonded to C; counted from free acetone's O bonded to C; its own record has a doubt. Its energy was slow to settle, probably as electrons drifted into a level that the hole pulls down, so every functional's value may include some or all of that transfer.", "HSE06": -0.46, "PBEsol": -0.71}]}, {"quantity": "C 1s binding energy from the clean face's vacuum level, in eV", "methods_and_checks": ["Plane-wave PAW DFT in VASP 6.6.1, as the difference of total energies with and without a core hole, corrected on a surface for the hole's periodic images. Each functional takes the same structure, which r²SCAN+rVV10 in our DFT code relaxed, mostly from a learned potential's proposal. Each element's binding energies are tied to one measured line, so the functionals' agreement on their size shows little, and it's their changes between members that test them. The runs have a frozen core, and on our test molecules r²SCAN's 2p shifts of Al, Si, P and S were on average 6 to 7% larger than all-electron PySCF's, by up to 0.6 eV, and some metals' were off by as large a share or more. A small shift whose initial- and final-state parts nearly cancel can be off by a larger one. A member with unlike atoms of an element gives the sort that its note names. Unless the quantity names an element, that atom can be of another element from one member to the next, as the one that binds comes first. Outside metals each face has its own zero, its vacuum level, so a change of binding energy between faces includes that of their potentials, and spectra wouldn't show it as it stands. Members can differ in their site and coverage, and their own records have the known errors."], "members": [{"member": "bare Si(100), with buckled dimers (p(2×2))", "note": "1s of C in acetone, bonded to O and 2 C, and to Si of the surface", "r²SCAN": 290.46, "HSE06": 290.51, "PBEsol": 290.55}, {"member": "Si(100)-(2×1), with one OH and one H on each dimer, and every OH on the same side of the row", "note": "1s of C in acetone (which has no bond to the surface), bonded to O and 2 C; its own record has a doubt. Its energy was slow to settle, probably as electrons drifted into a level that the hole pulls down, so every functional's value may include some or all of that transfer.", "HSE06": 292.29, "PBEsol": 291.71}]}, {"quantity": "shift from free acetone's C bonded to O and 2 C, in eV", "methods_and_checks": ["Plane-wave PAW DFT in VASP 6.6.1, as the difference of total energies with and without a core hole, corrected on a surface for the hole's periodic images. Each functional takes the same structure, which r²SCAN+rVV10 in our DFT code relaxed, mostly from a learned potential's proposal. Each element's binding energies are tied to one measured line, so the functionals' agreement on their size shows little, and it's their changes between members that test them. The runs have a frozen core, and on our test molecules r²SCAN's 2p shifts of Al, Si, P and S were on average 6 to 7% larger than all-electron PySCF's, by up to 0.6 eV, and some metals' were off by as large a share or more. A small shift whose initial- and final-state parts nearly cancel can be off by a larger one. A member with unlike atoms of an element gives the sort that its note names. Unless the quantity names an element, that atom can be of another element from one member to the next, as the one that binds comes first. Outside metals each face has its own zero, its vacuum level, so a change of binding energy between faces includes that of their potentials, and spectra wouldn't show it as it stands. Members can differ in their site and coverage, and their own records have the known errors."], "members": [{"member": "bare Si(100), with buckled dimers (p(2×2))", "note": "1s of C in acetone, bonded to O and 2 C, and to Si of the surface; counted from free acetone's C bonded to O and 2 C", "r²SCAN": -3.24, "HSE06": -3.32, "PBEsol": -3.15}, {"member": "Si(100)-(2×1), with one OH and one H on each dimer, and every OH on the same side of the row", "note": "1s of C in acetone (which has no bond to the surface), bonded to O and 2 C; counted from free acetone's C bonded to O and 2 C; its own record has a doubt. Its energy was slow to settle, probably as electrons drifted into a level that the hole pulls down, so every functional's value may include some or all of that transfer.", "HSE06": -1.55, "PBEsol": -1.98}]}, {"quantity": "shift from free acetone's C bonded to 3 H and C, in eV", "methods_and_checks": ["Plane-wave PAW DFT in VASP 6.6.1, as the difference of total energies with and without a core hole, corrected on a surface for the hole's periodic images. Each functional takes the same structure, which r²SCAN+rVV10 in our DFT code relaxed, mostly from a learned potential's proposal. Each element's binding energies are tied to one measured line, so the functionals' agreement on their size shows little, and it's their changes between members that test them. The runs have a frozen core, and on our test molecules r²SCAN's 2p shifts of Al, Si, P and S were on average 6 to 7% larger than all-electron PySCF's, by up to 0.6 eV, and some metals' were off by as large a share or more. A small shift whose initial- and final-state parts nearly cancel can be off by a larger one. A member with unlike atoms of an element gives the sort that its note names. Unless the quantity names an element, that atom can be of another element from one member to the next, as the one that binds comes first. Outside metals each face has its own zero, its vacuum level, so a change of binding energy between faces includes that of their potentials, and spectra wouldn't show it as it stands. Members can differ in their site and coverage, and their own records have the known errors."], "members": [{"member": "bare Si(100), with buckled dimers (p(2×2))", "note": "1s of C in acetone, bonded to 3 H and C; counted from free acetone's C bonded to 3 H and C", "r²SCAN": -1.66, "HSE06": -1.72, "PBEsol": -1.7}, {"member": "Si(100)-(2×1), with one OH and one H on each dimer, and every OH on the same side of the row", "note": "1s of C in acetone (which has no bond to the surface), bonded to 3 H and C; counted from free acetone's C bonded to 3 H and C", "r²SCAN": -0.29, "HSE06": -0.29, "PBEsol": -0.34}], "agreement": {"margin": 0.1, "all methods": {"on_each_member's_sign": {"agree": 2, "disagree": 0}, "on_each_pair's_order": {"agree": 1, "disagree": 0}}, "HSE06 against r²SCAN": {"on_each_member's_sign": {"agree": 2, "disagree": 0}, "on_each_pair's_order": {"agree": 1, "disagree": 0}, "mean_difference": -0.03, "mean_absolute_difference_as_percent_of_the_mean_size": 3.1, "mean_absolute_difference_in_changes_between_members_as_percent_of_their_mean_size": 4.4}, "PBEsol against r²SCAN": {"on_each_member's_sign": {"agree": 2, "disagree": 0}, "on_each_pair's_order": {"agree": 1, "disagree": 0}, "mean_difference": -0.045, "mean_absolute_difference_as_percent_of_the_mean_size": 4.6, "mean_absolute_difference_in_changes_between_members_as_percent_of_their_mean_size": 0.7}}}]}